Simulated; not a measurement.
{"formula": "Cs2Pu(PO4)2", "space_group": "P-3m1", "property": "electric field gradients and quadrupole couplings", "method": {"name": "r²SCAN+U (U = 1 eV on Pu)", "program": "dft", "known_error": "In our tests on 74 crystals, none a known magnet or with a U, 83 quadrupole couplings lay typically 10% from the measured ones, but small ones can be far off, and in four salts with nearly degenerate d orbitals Fe's Mössbauer splittings were mostly 1.6 to 3 times too large."}, "notes": ["The gradients are for atoms at rest. Vzz is the tensor's principal value of largest size. A coupling is the size of eQVzz/h, for the isotope's tabulated quadrupole moment Q (Stone, IAEA, INDC(NDS)-0833, 2021). A site's number counts its element's sites in the structure's order.", "Spin–orbit coupling is left out, which can move the gradients at and beside Pu. In our tests it moved some heavy elements' by next to nothing, and Bi's in Bi₂Se₃ by over half.", "The gradients are those of the magnetic state, whose order, uneven filling of the orbitals or slight distortion can give a site a gradient or an asymmetry that the structure's symmetry forbids. Where it makes a site's atoms differ, the largest is given. An NQR line leaves out the hyperfine field of that order, which would split it.", "The remaining notes are on the crystal's structure and ground state.", "r²SCAN+U can choose the wrong magnetic order, or give one to a crystal that really has none."], "caution": "The crystal's structure or ground state is in some doubt; see the notes after the results.", "values": {"sites": {"Cs": {"Vzz_1e21_V_per_m2": -2.68, "asymmetry": 0.06, "isotope": "133Cs", "quadrupole_coupling_size_MHz": 0.222, "highest_NQR_line_MHz": 0.048}, "Pu": {"Vzz_1e21_V_per_m2": null}, "P": {"Vzz_1e21_V_per_m2": -2.84, "asymmetry": 0.0}, "O1": {"Vzz_1e21_V_per_m2": 7.56, "asymmetry": 0.0, "Vzz_axis": "along c (towards a neighbouring P)", "isotope": "17O", "quadrupole_coupling_size_MHz": 4.68, "highest_NQR_line_MHz": 1.4}, "O2": {"Vzz_1e21_V_per_m2": 8.52, "asymmetry": 0.02, "Vzz_axis": "towards a neighbouring P", "isotope": "17O", "quadrupole_coupling_size_MHz": 5.27, "highest_NQR_line_MHz": 1.58}}}, "structure": {"cell": {"a": 5.713, "c": 9.353}, "sites": [["Cs", "2d", "1/3", "2/3", 0.3322], ["Pu", "1a", 0, 0, 0], ["P", "2d", "1/3", "2/3", 0.8088], ["O", "2d", "1/3", "2/3", 0.6475], ["O", "6i", 0.1863, 0.8137, 0.8661]], "relaxed_in": "r²SCAN+U (U = 1 eV on Pu)", "starting_structure": "a guess, made by putting other elements into another crystal's structure, and relaxing or resizing it with learned potentials"}, "ground_state": {"method": "r²SCAN+U", "program": "dft", "energy_above_hull_meV_per_atom": 0, "magnetic_order": "antiferromagnetic"}, "notes_on_the_results": {"notes": ["In 10²¹ V/m², Vzz comes out as +25.8 (asymmetry 0.02) at Pu. That isn't given as a value, since the f shell may be partly filled, and this calculation can't be relied on for which of its orbitals are filled.", "By Löwdin's projections, O1's p orbital along the axis of Vzz holds 1.55 electrons, and the two across it 1.75 each on average; O2's p orbital along the axis of Vzz holds 1.53 electrons, and the two across it 1.75 each on average. These counts move charge from anions to cations, so they compare only between sites with like neighbours, and to about 0.03 electron. In our tests such counts followed large changes of a gradient, but not always those of about 10%.", "The remaining notes are on the crystal's structure and ground state.", "The crystal's relaxation began in space group P-3 with 13 atoms in the primitive cell, and ended within 0.03 Å of the higher symmetry of space group P-3m1.", "The ground state's moments on plutonium are the spins alone, without the orbital moments that spin–orbit coupling brings. The real moments on plutonium, and their order, may be quite different, or they may vanish.", "In its magnetic order, a distortion shifts atoms by up to 0.02 Å, which is averaged out in the structure that is given.", "The electrons with a U may settle in several states, and this is the lowest that a search found in this cell."]}, "run_times": {"this_property": ["r²SCAN+U single point with electric field gradients (26 atoms, 96 k-points, spin-polarised): 69 s on 16 vCPUs (AMD EPYC).", "r²SCAN+U single point (26 atoms, 96 k-points, spin-polarised): 1.8 min on 16 vCPUs (AMD EPYC).", "Together these used 47 vCPU-minutes."]}}